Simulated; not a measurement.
{"formula": "Na3MnCr2O6", "space_group": "C2/m", "property": "Bader charges", "method": {"name": "r²SCAN+U (U = 1.7 eV on Mn and 1 eV on Cr), with Bader's analysis of the density", "program": "our DFT code", "known_error": "In our tests on over 100 crystals, our DFT code's and VASP's mean charges of an element differed by 0.01 e in the median, and by about 0.3 e at most, in perchlorates, where our DFT code's match a calculation with all the electrons."}, "notes": ["A Bader charge is not an oxidation state: in a salt it's usually smaller, and in an alloy it also counts how the atoms share the space.", "Our own script averages the atoms' charges, and gives any maximum of the density on a bond between two like atoms of a non-metal or metalloid to those atoms.", "The remaining notes are on the crystal's structure and ground state.", "In our tests on oxides, the gap in r²SCAN with a U missed measured ones by 0.5 eV on average, and was about as often too wide as too narrow.", "r²SCAN+U can choose the wrong magnetic order, or give one to a crystal that really has none."], "caution": "The crystal's structure or ground state is in some doubt; see the notes after the results.", "values": {"mean_charges_e": {"Na": 0.86, "Mn": 1.78, "Cr": 1.82, "O": -1.34}, "mean_basin_volumes_Å3": {"Na": 7.5, "Mn": 8.0, "Cr": 7.8, "O": 12.9}}, "structure": {"cell": {"a": 5.276, "b": 8.844, "c": 5.616, "beta": 109.24}, "sites": [["Na", "2a", 0, 0, 0], ["Na", "4g", 0, 0.3336, 0], ["Mn", "2d", 0, 0.5, 0.5], ["Cr", "4h", 0, 0.1641, 0.5], ["O", "4i", 0.2193, 0, 0.7108], ["O", "8j", 0.2324, 0.3353, 0.6939]], "relaxed_in": "r²SCAN+U (U = 1.7 eV on Mn and 1 eV on Cr)", "starting_structure": "a calculated one from the Alexandria database"}, "ground_state": {"method": "r²SCAN+U", "program": "our DFT code", "energy_above_hull_meV_per_atom": 22, "magnetic_order": "antiferromagnetic"}, "notes_on_the_results": {"notes": ["The remaining notes are on the crystal's structure and ground state.", "In its magnetic order, a distortion strains the crystal by up to 0.6% and shifts atoms by up to 0.02 Å, which is averaged out in the structure that is given."]}, "run_times": {"this_property": ["Our DFT code, r²SCAN+U single point with Bader charges (24 atoms, 180 k-points, spin-polarised): 76 s on 16 vCPUs (Intel Xeon)."]}}